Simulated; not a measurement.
{"molecule": "WO(OH)2", "what": "The cross section and rate for the ionisation of dihydroxooxotungsten by electrons, with its polarisability, in the gas", "formula": "H2O3W", "ligands": {"OH": "hydroxo"}, "about": "Each species is calculated as one molecule in vacuum, in its lowest form found. Molecules are chosen to fill series, and some have never been made.", "series": ["The ions of MO(OH)2, in the gas", "The ions of W(O)X2, in the gas", "The ions of WOₙ(OH)2, in the gas", "The ions of WO(OH)ₙ, in the gas"], "method": {"structure": "The lowest form found of the neutral, a singlet, from starts that the learned potential OrbMol-v2 proposed. It was relaxed in ωB97X-D3(BJ), in PySCF.", "cross_section": "The binary-encounter-Bethe (BEB) model of Kim and Rudd (Phys. Rev. A 50, 3954), a formula with no fitted constant, on the binding and kinetic energies of Hartree–Fock orbitals from PySCF 2.15.1. Those are in def2-TZVP. The level with the largest share (99%) of the orbital that ωB97X-D3(BJ)'s ion lacks is moved to ωB97M-V's vertical ionisation energy, as is any that lies above that, and the others keep Hartree–Fock's energies, which are often too deep. The rates depend strongly on those levels, so they're rougher than the peak. It's the total over all the ions that a collision gives, but leaves out excitation followed by autoionisation. Orbitals of like energies are listed together. Atoms beyond Ne have that basis uncontracted, and SBKJC core potentials, after Huo and Kim (Chem. Phys. Lett. 319, 576). Ionisation from those cores is left out.", "on_G₀W₀'s_levels": "The same sum, on ωB97X-D3(BJ)'s orbitals in that basis, with their binding energies from PySCF's G₀W₀ (density-fitted, by analytic continuation), and with no level moved. Each estimates a band of the photoelectron spectrum, without spin–orbit coupling, though beyond about 20 eV a real band often breaks up into satellites. Levels that DFT puts deeper than 40 eV only keep DFT's energies, and are marked so. A level's make-up is Löwdin's, in the free atoms' orbitals.", "dipole_and_polarisability": "ωB97M-V without its VV10 term, in PySCF, with all electrons in x2c-TZVPPall and diffuse functions. The polarisability is the electronic part alone, from the dipole in small static fields."}, "checks_against_measurements": ["On 1 measured peak cross section of a transition metal's compound, BEB on Hartree–Fock's levels is off by 0.30 Å² (2.0%), but that is too few to judge. BEB on G₀W₀'s levels is off by 9.7%.", "The rates, and the cross sections away from the peak, aren't checked.", "On 23 measured first photoelectron bands of transition metals' compounds (mostly closed shells), G₀W₀ is off by a mean of 0.25 eV (2.6%) and at most 0.7 eV, which passes the limit of 5% that was set beforehand. Their deeper levels aren't checked.", "On 16 measured polarisabilities (of hydrides, halides, three metallocenes and OsO4), ωB97M-V is off by a mean of 0.31 Å³ (3.6%), which passes the limit of 6% that was set beforehand, as do its trends. It had no case like this one, so this counts as unchecked."], "vertical_ionisation_energy_eV": {"ωB97M-V": 8.13, "PBE0-D3(BJ)": 7.94, "r²SCAN-D4": 7.79, "B2GP-PLYP-D3(BJ)": 7.95, "CCSD(T)": 8.03}, "Hartree–Fock_orbitals_[binding_eV,kinetic_eV,electrons]": [[8.9, 35.7, 2, "moved to the ionisation energy"], [13.8, 55.1, 4], [14.8, 64.3, 4], [15.0, 55.5, 2], [15.3, 55.2, 2], [16.7, 56.6, 2], [20.1, 53.7, 4], [33.5, 82.0, 2], [36.6, 74.8, 4], [55.6, 50.0, 4], [56.6, 49.2, 2], [96.1, 36.8, 2], [560.2, 794.5, 6]], "BEB_cross_section_Å²": {"10 eV": 0.383, "12 eV": 0.775, "15 eV": 1.37, "20 eV": 3.13, "30 eV": 5.9, "50 eV": 8.35, "70 eV": 9.14, "100 eV": 9.24, "200 eV": 7.83, "500 eV": 4.86, "1000 eV": 3.01}, "its_peak": {"eV": 88, "Å²": 9.29}, "BEB_rate_coefficient_for_Maxwellian_electrons_m³_per_s": {"kT = 2 eV": {"value": 4.1e-16, "with_the_methods'_highest_and_lowest_ionisation_energies": [4.1e-16, 5.1e-16]}, "kT = 3 eV": {"value": 2.4e-15, "with_the_methods'_highest_and_lowest_ionisation_energies": [2.4e-15, 2.8e-15]}, "kT = 5 eV": {"value": 1.3e-14, "with_the_methods'_highest_and_lowest_ionisation_energies": [1.3e-14, 1.4e-14]}, "kT = 10 eV": {"value": 6.2e-14, "with_the_methods'_highest_and_lowest_ionisation_energies": [6.2e-14, 6.4e-14]}}, "on_G₀W₀'s_levels": {"G₀W₀_levels_[binding_eV,kinetic_eV,electrons,make-up]": [[7.7, 33.4, 2, "62% W 5d, 33% W 6s"], [12.6, 57.9, 4, "89% O 2p"], [13.0, 65.7, 4, "88% O 2p"], [13.6, 55.4, 4, "79% O 2p, 20% W 5d"], [14.8, 57.0, 2, "72% O 2p, 21% W 5d"], [18.4, 55.1, 4, "70% O 2p"], [28.2, 83.6, 2, "81% O 2s"], [31.6, 75.6, 4, "74% O 2s"], [49.5, 50.5, 2, "99% W 5p", "DFT's"], [50.8, 49.5, 4, "95% W 5p", "DFT's"], [86.0, 37.2, 2, "97% W 5s", "DFT's"], [523.9, 793.9, 6, "100% O 1s", "DFT's"]], "BEB_cross_section_Å²": {"8 eV": 0.0695, "10 eV": 0.561, "12 eV": 1.01, "15 eV": 2.1, "20 eV": 4.3, "30 eV": 7.37, "50 eV": 10.0, "70 eV": 10.8, "100 eV": 10.8, "200 eV": 8.99, "500 eV": 5.51, "1000 eV": 3.41}, "its_peak": {"eV": 82, "Å²": 10.9}, "BEB_rate_coefficient_for_Maxwellian_electrons_m³_per_s": {"kT = 2 eV": 6.1e-16, "kT = 3 eV": 3.4e-15, "kT = 5 eV": 1.7e-14, "kT = 10 eV": 7.9e-14}, "agreement": "Its first level, at 7.70 eV, is 5% below ωB97M-V's vertical ionisation energy without its spin–orbit shift. Its peak is 17% above that on Hartree–Fock's levels, and its rate at kT = 3 eV is 42% above theirs."}, "in_ωB97M-V": {"dipole_moment_D": 1.29, "mean_polarisability_Å³": 8.21}, "atoms_in_ωB97X-D3(BJ)_Å": "W 0.000 0.000 0.000; O -1.373 0.905 0.356; O 0.735 -1.027 1.368; H 0.480 -1.157 2.283; O 0.676 0.096 -1.731; H 0.403 0.577 -2.515", "run_times": ["ωB97X-D3(BJ) relaxations of a neutral species, with its vibrations, and its single points in four functionals and with spin–orbit coupling, and its ions at that structure, its Hartree–Fock orbitals and its dipole in small fields, in PySCF (6 atoms): 1,226 s on 4 vCPUs (AMD EPYC).", "a repeat of a neutral's Hartree–Fock orbitals, in PySCF (6 atoms): 7 s on 16 vCPUs (Intel Xeon).", "ωB97X-D3(BJ) single points of a neutral and its cation, with the neutral's Hartree–Fock orbitals and G0W0 levels, in PySCF (6 atoms): 25 s on 4 vCPUs (Intel Xeon)."]}